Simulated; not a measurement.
{"formula": "Ca2SiO4", "space_group": "I4/mmm", "property": "point defect", "of": {"defect": "O vacancy", "site": ["O", "4c", 0, 0.5, 0]}, "method": {"name": "HSE06 supercell at one k-point, with the atoms held where r²SCAN left them after a search in PBEsol, and corrected for its size", "program": "VASP 6.6.1, with our DFT code for the band gap and the permittivities, and pydefect 0.10.1 for the correction", "known_error": "Seven anion vacancies' levels were 0.5 eV from measured ones on average."}, "notes": ["The remaining notes are on the crystal's structure and ground state.", "The gap in r²SCAN is typically 20 to 30% too narrow, by our tests."], "caution": "Some of these results are doubtful; see the notes after them.", "structure": {"cell": {"a": 3.567, "c": 11.637}, "sites": [["Ca", "4e", 0, 0, 0.3538], ["Si", "2a", 0, 0, 0], ["O", "4c", 0, 0.5, 0], ["O", "4e", 0, 0, 0.1553]], "relaxed_in": "r²SCAN", "starting_structure": "a calculated one from the Materials Project"}, "values": {"host_band_gap_eV": 6.13, "stable_charges": [2, 1, 0], "further_charges_may_be_stable": true, "transition_levels": [{"charges": "+2/+1", "above_valence_band_eV": 3.41, "below_conduction_band_eV": 2.72}, {"charges": "+1/0", "above_valence_band_eV": 3.68, "below_conduction_band_eV": 2.45}]}, "ground_state": {"method": "r²SCAN", "program": "our DFT code", "energy_above_hull_meV_per_atom": 153, "magnetic_order": "none"}, "notes_on_the_results": {"notes": ["Charges from +2 to 0 were calculated, in a supercell of 63 atoms whose images lie 9.5 Å apart. There, at one mean-value k-point, away from Γ, VASP relaxed eight defect structures with PBEsol, and then, with r²SCAN, the best at each charge that the defect held. A relaxation stops, often at its first step in the second functional, once it is predicted to gain under 4 meV more in the first or 8 meV in the second, and that gain is counted. One that runs out of steps may have up to 50 meV left. The size correction (after Kumagai and Oba) uses a static permittivity of 11.7 to 16.3 by axis. Of two sites it is on the one that is lowest at a charge of +2, by 0.51 eV in PBEsol. Its other charges were started only there, and on another site its levels may differ.", "VASP then ran HSE06 on three of the defect's structures and on the perfect cell, with the atoms held. Those are the states that were stable in r²SCAN or might become so, and the hybrid hasn't tested any other charge. The valence-band top is the perfect cell's highest level, moved by r²SCAN's step from its k-point to the true top, and the gap of 6.1 eV is HSE06's by our DFT code.", "As the Fermi level rises through the gap, the defect's charge goes from +2 to +1, then 0. (+2/+1) lies 3.41 eV above the valence-band top and 2.72 eV below the conduction-band bottom. (+1/0) lies 3.68 eV above the valence-band top and 2.45 eV below the conduction-band bottom. No negative state was found to be stable in the gap.", "Counting from the valence-band top, the study from r²SCAN's energies, in the same gap, has (+2/+1) at 3.30 eV; (+1/0) at 3.69 eV.", "At a charge of +2, its 2 nearest Si (at first 1.78 Å away) move about 0.15 Å outwards. At a charge of +1, with one unpaired electron, its 2 nearest Si (at first 1.78 Å away) move about 0.05 Å outwards. At a charge of 0, its 2 nearest Si (at first 1.78 Å away) move about 0.05 Å inwards.", "No run was made at a negative charge, since the search stops where PBEsol shows no level of the defect's own for more electrons, so such a state isn't ruled out.", "HSE06 often makes so wide a gap too narrow, by a few tenths of an eV or, in the widest, by over 2 eV, so levels may lie further from one edge or both than is given, and one just inside the true gap may be missed.", "The remaining notes are on the crystal's structure and ground state.", "The crystal lies 153 meV per atom above another structure of this formula, a measured one (COD 9014595) in space group Pnma."]}, "run_times": {"this_property": ["Our DFT code, r²SCAN single point (7 atoms, 147 k-points): 5 s on 4 vCPUs (AMD EPYC).", "Our DFT code, HSE06 single point with band energies (7 atoms, 64 k-points, bands at 2 k-points): 86 s on 16 vCPUs (AMD EPYC).", "Our DFT code, r²SCAN single point with band energies (7 atoms, 243 k-points, bands at 4 k-points): 5 s on 4 vCPUs (AMD EPYC).", "Our DFT code, r²SCAN DFPT Γ-point phonons, permittivity and Born charges with their ground state (7 atoms, 147 k-points, further k-points of its own for the field's response): 17 s on 4 vCPUs (AMD EPYC).", "pydefect, finite-size charge corrections, 9 runs: 2 to 3 s each on 4 vCPUs (AMD EPYC), summing to 19 s.", "Its runs, timed or not, include those on the perfect crystal, and the semilocal search for the defect's structures."]}}